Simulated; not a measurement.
{"formula": "La3CuSi2", "space_group": "Pnma", "property": "magnetic ground state among collinear orders", "method": {"name": "r²SCAN", "program": "dft", "known_error": "On metals with no moment on V to Ni or in an f shell in our tests, it told rightly whether a magnet has a net moment or is an antiferromagnet in 4 of 7, gave moments to 7 of 18 that have no magnetic order, and made weak magnets' moments several times too large. Its competing phases and elements may have used any of our builds. Put on one zero, their energies agreed within 0.13 meV per atom in nine of ten, but about one magnetic run in fifty ended in another state."}, "notes": ["The moments are spins alone, and a site's is that within a sphere whose radius is about 0.4 of its atom's shortest bond.", "A label such as La1 counts that element's sites, in the structure's order.", "The polarisation is averaged over about 0.1 eV.", "r²SCAN can give a metal moments that are too large, or that the real one lacks, and can choose the wrong order."], "caution": "Some of these results are doubtful; see the notes after them.", "structure": {"cell": {"a": 12.052, "b": 4.322, "c": 12.142}, "sites": [["La", "4c", 0.0581, 0.25, 0.1241], ["La", "4c", 0.2028, 0.25, 0.8063], ["La", "4c", 0.377, 0.25, 0.0625], ["Cu", "4c", 0.1301, 0.25, 0.3699], ["Si", "4c", 0.3039, 0.25, 0.4906], ["Si", "4c", 0.4662, 0.25, 0.8215]], "relaxed_in": "r²SCAN", "starting_structure": "a calculated one from the Alexandria database"}, "values": {"magnetic_order": "ferromagnetic", "kind_of_order_is_decided_in_this_method": false, "net_moment_μB_per_formula_unit": 1.84, "magnetisation_T": 0.14, "site_moments_μB": {"La1": 0.22, "La2": 0.21, "La3": 0.15, "Cu": 0.04}, "spin_polarisation_at_fermi_level_percent": 61, "list_of_orders": [{"order": "parallel spins", "energy_meV_per_magnetic_atom": 0}, {"order": "spins opposed in none of the La1–La1 pairs at 3.96 Å and all at 6.76 Å (0.2 μB on only half of the La)", "energy_meV_per_magnetic_atom": 7.2}, {"order": "spins opposed in all of the La1–La1 pairs at 3.96 Å and none at 6.76 Å (0.2 μB on only half of the La)", "energy_meV_per_magnetic_atom": 20}, {"order": "no moments", "energy_meV_per_magnetic_atom": 43}]}, "ground_state": {"method": "r²SCAN", "program": "dft", "energy_above_hull_meV_per_atom": 6}, "notes_on_the_results": {"notes": ["By their coarse meshes of k-points, the list's energies can be several meV off.", "The magnetic order is undecided, since the lowest states are too close to rank with confidence. One of them has opposed spins and no net moment, and the values are for another.", "This is the lowest state found from 17 collinear starts. The list's distances and energies, per La, are from rougher runs with fewer k-points, on the structure relaxed from parallel spins. With the two compared states relaxed and with the full k-points, the best other state lies 3.8 meV per La higher."]}}